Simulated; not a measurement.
{"formula": "Ag4Te2Se", "space_group": "C2/m", "property": "electric field gradients and quadrupole couplings", "method": {"name": "r²SCAN", "program": "dft", "known_error": "In our tests on 74 crystals, 83 quadrupole couplings of various elements lay typically 10% from the measured ones, and within 25% four times in five, though small ones can be far off."}, "notes": ["The gradients are for atoms at rest. Vzz is the tensor's principal value of largest size. A site's number counts its element's sites in the structure's order.", "Spin–orbit coupling is left out, which can move the gradients at and beside Te. In our tests it moved some heavy elements' by next to nothing, and Bi's in Bi₂Se₃ by over half.", "The remaining notes are on the crystal's structure and ground state.", "r²SCAN puts Cu's and Ag's filled d levels too high, so such a compound's gap is typically 0.6 to 1.1 eV too narrow, and can close."], "caution": "Some of these results are doubtful; see the notes after them.", "structure": {"cell": {"a": 12.485, "b": 4.528, "c": 7.283, "beta": 124.65}, "sites": [["Ag", "4i", 0.1652, 0, 0.8715], ["Ag", "4i", 0.3604, 0, 0.7832], ["Te", "4i", 0.3603, 0, 0.3871], ["Se", "2a", 0, 0, 0]], "relaxed_in": "r²SCAN", "starting_structure": "a calculated one from the Alexandria database"}, "values": {"sites": {"Ag1": {"Vzz_1e21_V_per_m2": 6.28, "asymmetry": 0.27, "Vzz_axis": "at 71° to its shortest bond (to Se)"}, "Ag2": {"Vzz_1e21_V_per_m2": -2.75, "asymmetry": 0.96, "Vzz_axis": "along b"}, "Te": {"Vzz_1e21_V_per_m2": 51.7, "asymmetry": 0.02}, "Se": {"Vzz_1e21_V_per_m2": -14.6, "asymmetry": 0.04}}}, "ground_state": {"method": "r²SCAN", "program": "dft", "energy_above_hull_meV_per_atom": 38, "magnetic_order": "none"}, "notes_on_the_results": {"notes": ["By Löwdin's projections, Ag1's d orbitals hold 9.88 electrons, and dxy + dx²−y² − (dxz + dyz)/2 − dz² is −0.01, with z along the axis of Vzz; Ag2's d orbitals hold 9.90 electrons, and dxy + dx²−y² − (dxz + dyz)/2 − dz² is +0.02, with z along the axis of Vzz. These counts move charge from anions to cations, so they compare only between sites with like neighbours, and to about 0.03 electron. A positive imbalance makes Vzz more positive, but uneven p orbitals, which aren't counted, often outweigh it.", "At Te and Se, a coarser mesh of k-points may change the gradient by up to a quarter, or by 0.04 × 10²¹ V/m² where it is small.", "Where the asymmetry is near 1, Vzz's sign and axis say little."]}, "run_times": {"this_property": ["r²SCAN single point with electric field gradients, 2 runs (7 atoms): 17 s (1,215 k-points) and 30 s (2,268 k-points) on 16 vCPUs (AMD EPYC).", "r²SCAN single point (7 atoms, 576 k-points): 11 s on 16 vCPUs (Intel Xeon).", "Together these used 15 vCPU-minutes."]}}